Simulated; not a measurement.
{"formula": "C12H14N2O", "space_group": "P-1", "property": "relaxed structure and formation energy", "method": {"name": "r²SCAN+rVV10", "program": "dft", "known_error": "On molecular and organic crystals with hydrogen in our tests, none with a Hubbard U, it put 14 formation energies 0.1 eV per atom below their measured enthalpies, and made volumes 5% too small, on average. Its competing phases and elements may have used any of our builds. Put on one zero, their energies agreed within 0.13 meV per atom in nine of ten, but about one magnetic run in fifty ended in another state."}, "notes": ["The hull is built from a list of measured and predicted phases of these elements, in the same method. Most of those were relaxed by a learned potential and then loosely by DFT, which in a few left the potential's cell as it was.", "The formation energy leaves out zero-point energy, which matters with so much hydrogen, and in our tests those of compounds rich in N–H bonds lay 0.06 to 0.19 eV per atom below their measured enthalpies.", "The cohesive energy is relative to free atoms, and not to free molecules.", "An organic compound can lie far above the hull and still keep, since its bonds change only over high barriers.", "The groups are judged by their atoms' distances, and leave out bonds to metals.", "A label such as C1 counts that element's sites, in the structure's order.", "The formation energy is relative to graphite, H₂ molecules, O₂ molecules and N₂ molecules.", "Our list of phases has no other structure of this formula, so none was compared."], "caution": "Some of these results are doubtful; see the notes after them.", "values": {"formation_energy_eV_per_atom": -0.119, "energy_above_hull_meV_per_atom": 160, "cohesive_energy_eV_per_atom": 4.87, "band_gap_eV": 1.47, "gap_is_direct": false, "least_direct_gap_eV": 1.49, "density_g_per_cm3": 1.35, "volume_Å3_per_atom": 8.55, "magnetic_order": "none", "covalent_groups_of_non_metals_per_formula_unit": {"C12H14N2O": 1}, "dimensions_of_bonding": 0, "is_polar": false, "nearest_neighbours_Å": {"H–N": 1.02, "C–H": 1.08, "C–O": 1.22, "C–N": 1.31, "C–C": 1.39}, "neighbours": {"C1, C2 and C8": "3 H at 1.09 Å and 1 C at 1.52 to 1.53 Å", "C3": "1 N at 1.48 Å and 3 C (1 at 1.52 and 2 at 1.53 Å)", "C4": "2 N at 1.31 and 1.32 Å (129° apart) and 1 C at 1.55 Å", "C5, C7, C9 and C11": "1 H at 1.08 to 1.09 Å and 2 C at 1.39 to 1.40 Å (C–C–C 118 to 123°)", "C6": "1 O at 1.22 Å and 2 C at 1.45 and 1.55 Å", "C10": "3 C (1 at 1.39, 1 at 1.41 and 1 at 1.45 Å)", "C12": "2 C at 1.39 and 1.41 Å and 1 N at 1.41 Å", "H1, H2, H4, H5, H6, H7, H8, H9, H10, H11, H12, H13 and H14": "1 C at 1.08 to 1.09 Å", "H3": "1 N at 1.02 Å, facing 1 O at 2.05 Å (N–H···O 161°)", "O": "1 C at 1.22 Å", "N1": "1 H at 1.02 Å and 2 C at 1.32 and 1.48 Å (C–N–C 127°)", "N2": "2 C at 1.31 and 1.41 Å (106° apart)"}, "lowest_mixture_of_other_formulas": [{"formula": "C", "share_of_atoms": 0.362}, {"formula": "CH4", "space_group": "I-43m", "share_of_atoms": 0.259, "formation_energy_eV_per_atom": -0.258, "structure_is_from": "the Materials Project"}, {"formula": "NH3·H2O", "space_group": "Pbca", "share_of_atoms": 0.241, "formation_energy_eV_per_atom": -0.675}, {"formula": "NH3", "space_group": "P2_13", "share_of_atoms": 0.138, "formation_energy_eV_per_atom": -0.365, "structure_is_from": "the Materials Project"}], "energy_above_that_mixture_meV_per_atom": 160}, "structure": {"cell": {"a": 5.618, "b": 9.159, "c": 10.255, "alpha": 77.99, "beta": 78.82, "gamma": 76.49}, "sites": [["C", "2i", 0.0188, 0.3728, 0.2434], ["C", "2i", 0.0889, 0.216, 0.0615], ["C", "2i", 0.0925, 0.7278, 0.8192], ["C", "2i", 0.2538, 0.9665, 0.7195], ["C", "2i", 0.2589, 0.7241, 0.2355], ["C", "2i", 0.2902, 0.0908, 0.5942], ["C", "2i", 0.2917, 0.6548, 0.3675], ["C", "2i", 0.3364, 0.6378, 0.8644], ["C", "2i", 0.3742, 0.8431, 0.1652], ["C", "2i", 0.4422, 0.1762, 0.6355], ["C", "2i", 0.445, 0.7044, 0.4331], ["C", "2i", 0.4773, 0.1052, 0.7682], ["H", "2i", 0.0188, 0.1363, 0.0205], ["H", "2i", 0.0765, 0.4634, 0.1648], ["H", "2i", 0.0519, 0.8775, 0.6299], ["H", "2i", 0.1166, 0.5747, 0.6791], ["H", "2i", 0.1168, 0.313, 0.9817], ["H", "2i", 0.1804, 0.3073, 0.2883], ["H", "2i", 0.1373, 0.6853, 0.1858], ["H", "2i", 0.2682, 0.1599, 0.0917], ["H", "2i", 0.195, 0.5642, 0.4184], ["H", "2i", 0.3002, 0.5376, 0.9382], ["H", "2i", 0.3457, 0.8946, 0.0627], ["H", "2i", 0.4216, 0.7058, 0.9102], ["H", "2i", 0.4663, 0.5975, 0.7794], ["H", "2i", 0.4733, 0.6536, 0.5358], ["O", "2i", 0.2137, 0.1033, 0.4885], ["N", "2i", 0.1356, 0.8596, 0.713], ["N", "2i", 0.3591, 0.9805, 0.8183]], "relaxed_in": "r²SCAN+rVV10", "before_relaxation": {"source": "a measured one from the Crystallography Open Database", "space_group": "P-1", "cell": {"a": 5.829, "b": 9.36, "c": 10.53, "alpha": 77.91, "beta": 80.18, "gamma": 78.03}, "sites": [["C", "2i", 0.0217, 0.3654, 0.2465], ["C", "2i", 0.0772, 0.2166, 0.0689], ["C", "2i", 0.0904, 0.7312, 0.8158], ["C", "2i", 0.2517, 0.9654, 0.72], ["C", "2i", 0.2813, 0.7247, 0.232], ["C", "2i", 0.2865, 0.087, 0.5985], ["C", "2i", 0.3122, 0.6586, 0.36], ["C", "2i", 0.3238, 0.6441, 0.8599], ["C", "2i", 0.3906, 0.8434, 0.165], ["C", "2i", 0.4357, 0.1723, 0.6394], ["C", "2i", 0.4565, 0.7096, 0.4258], ["C", "2i", 0.4695, 0.104, 0.7682], ["H", "2i", 0.011, 0.15, 0.0329], ["H", "2i", 0.064, 0.453, 0.178], ["H", "2i", 0.065, 0.8729, 0.6407], ["H", "2i", 0.087, 0.601, 0.681], ["H", "2i", 0.105, 0.309, 0.9995], ["H", "2i", 0.168, 0.313, 0.2831], ["H", "2i", 0.183, 0.688, 0.1826], ["H", "2i", 0.229, 0.167, 0.0992], ["H", "2i", 0.23, 0.575, 0.4025], ["H", "2i", 0.291, 0.551, 0.9283], ["H", "2i", 0.366, 0.8859, 0.075], ["H", "2i", 0.405, 0.704, 0.9025], ["H", "2i", 0.432, 0.615, 0.783], ["H", "2i", 0.485, 0.6651, 0.5139], ["O", "2i", 0.21, 0.0998, 0.4963], ["N", "2i", 0.1336, 0.8606, 0.7129], ["N", "2i", 0.3541, 0.9791, 0.8166]]}}, "measured": ["Measured at an unlisted temperature: a = 5.829 Å, b = 9.360 Å, c = 10.530 Å, α = 77.91°, β = 80.18° and γ = 78.03° (Pelliccia et al., Green Chemistry, 2018; COD 7231242). The relaxed volume is 8.9% smaller. In the measured cell, the relaxed fractional coordinates put every atom but H within 0.14 Å of its measured place, and every H within 0.28 Å. A measured place of H is often rough, above all where it was found with X-rays, which hardly see H and put it too near the atom that it is bonded to."], "notes_on_the_results": {"notes": ["DFT reaches this structure both by itself and after a learned potential has taken the relaxation's first steps. No distortion of lower symmetry was looked for, except any that an order of spins or orbitals brings, so the crystal may be unstable against one.", "Its volume ends 9% smaller than in the measured structure from which it began. The calculation leaves out thermal and zero-point expansion.", "The strongest bonds, judged by their lengths, form separate C₁₂H₁₄ON₂ groups, and the shortest contact between those is H–O at 2.05 Å. Between atoms other than H it is C–O at 3.01 Å.", "No moments survive from a start with parallel spins.", "The band gap is indirect, from the zone-boundary point k = (0, 0.5, 0.5) to the zone-boundary point k = (0.5, 0.5, 0). The least direct gap lies at the zone-boundary point k = (0.5, 0.5, 0). Here k is in the reciprocal axes of the conventional cell.", "In our tests on crystals of molecules, so narrow a gap in r²SCAN+rVV10 was typically 25 to 40% narrower than HSE06's, which may itself be too narrow."]}, "run_times": {"relaxation_and_ground_state": ["The learned potential PET-MAD, first guess at the structure, which DFT may not use (58 atoms): 38 s on 4 vCPUs (Intel Xeon).", "r²SCAN+rVV10 single point, 2 runs (58 atoms, 24 k-points, spin-polarised): 25 to 26 s each on 16 vCPUs (Intel Xeon).", "r²SCAN+rVV10 relaxation, 5 runs (58 atoms): from 13 s (24 k-points, 2 steps) to 40 s (16 k-points, 13 steps) on 16 vCPUs, summing to 2.0 min.", "r²SCAN+rVV10 single point with band energies, 3 runs (58 atoms, 24 k-points): from 9 s (bands at 15 k-points) to 17 s (bands at 82 k-points) on 16 vCPUs (Intel Xeon), summing to 42 s.", "Together these used 59 vCPU-minutes."]}}